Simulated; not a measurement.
{"formula": "KIn2Sn2Cl7", "space_group": "Imm2", "property": "refractive index and optical absorption", "method": {"name": "r²SCAN+rVV10 by independent particles, moved to HSE06's gap, without excitons, local fields, phonons or spin–orbit coupling", "program": "dft", "known_error": "In our tests on 54 crystals with direct gaps over 1.2 eV, it missed the refractive index measured below the gap by 3% on average, while Abbe numbers were about a quarter too high, and absorption near the edge was often only half the measured."}, "notes": ["The onsets share the error of HSE06's gap. In our tests on 31 oxides and halides of Zn, Cd, Ga, In, Ge, Sn or Sb, HSE06's gap was nearly always narrower than the measured one, by 0.55 eV on average.", "If this is a halide perovskite, its gap with the coupling is far too narrow: in our tests by 0.5 eV with germanium, and in static cubic cells by 1.1 to 2.1 with tin and 1.5 with lead.", "Coordinates of k are in the reciprocal axes of the conventional cell.", "The remaining notes are on the crystal's structure and ground state.", "The gap of a halide in r²SCAN+rVV10 is typically 25 to 35% too narrow, by our tests.", "With spin–orbit coupling a gap in r²SCAN+rVV10 is usually too narrow, so it needn't be nearer the real one than the gap without."], "caution": "Some of these results are doubtful; see the notes after them.", "structure": {"cell": {"a": 5.469, "b": 23.235, "c": 6.128}, "sites": [["K", "2a", 0, 0, 0], ["In", "4d", 0, 0.2908, 0.5311], ["Sn", "4d", 0, 0.3891, 0.93], ["Cl", "2b", 0, 0.5, 0.8115], ["Cl", "4d", 0, 0.1034, 0.4052], ["Cl", "4d", 0, 0.2651, 0.082], ["Cl", "4d", 0, 0.4168, 0.3312]], "relaxed_in": "r²SCAN+rVV10", "starting_structure": "a calculated one from the Alexandria database"}, "values": {"refractive_index_at_long_wavelengths": 2.15, "electronic_permittivity": 4.64, "refractive_index_at_589_nm": 2.39, "refractive_index_at_589_nm_by_polarisation": {"along a": 2.42, "along b": 2.36, "along c": 2.4}, "birefringence_at_long_wavelengths": 0.052, "birefringence_at_589_nm": 0.061, "abbe_number": null, "onset_of_direct_absorption_at_1_per_μm_eV": 2.45, "onset_above_band_gap_eV": 0.01, "onset_of_direct_absorption_at_10_per_μm_eV": 2.76, "direct_absorption_at_589_nm_per_μm": 0, "efficiency_of_an_ideal_solar_cell_0.5_μm_thick_by_direct_absorption_percent": 13.3}, "ground_state": {"method": "r²SCAN+rVV10", "program": "dft", "energy_above_hull_meV_per_atom": 114, "magnetic_order": "none"}, "notes_on_the_results": {"notes": ["Every transition is moved up by 0.38 eV, which makes the least direct gap 2.45 eV, as in HSE06. That is also its band gap, to within 0.02 eV.", "The transition across r²SCAN+rVV10's least direct gap, at the zone-boundary point k = (0.5, 0.5, 0.5), is weak: its Kane energy 2|p|²/m is 0.85 eV, as a mean over polarisations (1.8 along a, 0.73 along b and 0.00 along c). The first transition at that point whose mean Kane energy is 1 eV or more lies 0.15 eV higher.", "The polarisations' onsets lie close together: their spread, from where one reaches 1 per μm to where all do, is 0.04 eV.", "Up to 9 eV, the mean ε₂, smoothed by 0.1 eV, has peaks of 4.7 at 4.3 eV and 4.0 at 6.3 eV.", "The mean index rises by 0.3583 from 656 to 486 nm, for an Abbe number of 3.9, which doesn't count, since the crystal absorbs at or near those wavelengths.", "Sunlight (AM1.5G) offers 7.0 mA/cm² above the band gap of 2.43 eV, of which a film 500 nm thick on a mirror, with no reflection at its front, absorbs 6.8. With only the radiative loss of a perfect absorber with that gap, a film's efficiency would be 13.3%.", "Spin–orbit coupling, which is left out, narrows the least direct gap by 0.17 eV, and may move the onsets by as much."]}, "run_times": {"this_property": ["HSE06 single point with band energies (12 atoms, 25 k-points, bands at 5 k-points): 29 s on 16 vCPUs (Intel Xeon).", "r²SCAN+rVV10 single point with independent-particle optics (12 atoms, 48 k-points, 24-point k-mesh for the optics, 124 bands, k·p interpolation between the k-points): 98 s on 4 vCPUs (Intel Xeon).", "r²SCAN+rVV10 single point with independent-particle optics (12 atoms, 48 k-points, 1 k-point for the optics, 24 empty bands): 90 s on 4 vCPUs (Intel Xeon).", "Together these used 20 vCPU-minutes."]}}